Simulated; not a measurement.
{"formula": "EuCd2P2", "space_group": "P-3m1", "property": "relaxed structure and ground state", "method": {"name": "r²SCAN+rVV10", "program": "dft", "in_general": "The crystal is relaxed with density functional theory in a plane-wave PAW code, using r²SCAN+rVV10, with spin. That is r²SCAN, a meta-GGA functional, with the nonlocal rVV10 term for dispersion forces. DFT starts from a learned potential's guess (PET-MAD or PET-OMat) where that lies near the starting structure, and from the starting structure too where the guess goes far. A few collinear magnetic orders are tried wherever a moment survives, and the relaxation keeps the starting symmetry unless such an order lowers it. All this is at 0 K, for perfectly ordered crystals, without zero-point energy, spin–orbit coupling or a Hubbard U.", "caveats": ["r²SCAN can make the volume of a compound of divalent Eu 5% too small. It also binds trivalent Eu too weakly, by about 0.6 eV for each Eu atom beyond its usual error, in our test against measurement."]}, "notes": ["r²SCAN can make the volume of a compound of divalent Eu 5% too small. It also binds trivalent Eu too weakly, by about 0.6 eV for each Eu atom beyond its usual error, in our test against measurement."], "caution": "Some of these results are doubtful; see the notes after them.", "values": {"volume_Å3_per_atom": 22.76, "density_g_per_cm3": 6.4, "formation_energy_eV_per_atom": -0.761, "cohesive_energy_eV_per_atom": 3.19, "band_gap_eV": 0.0, "magnetic_order": "ferromagnetic", "net_spin_moment_μB_per_formula_unit": 7.0, "largest_atomic_spin_moment_μB": 6.82}, "structure": {"cell": {"a": 4.315, "c": 7.056}, "sites": [["Eu", "1a", 0, 0, 0], ["Cd", "2d", "1/3", "2/3", 0.3617], ["P", "2d", "1/3", "2/3", 0.7546]], "relaxed_in": "r²SCAN+rVV10", "starting_structure": "a calculated one from the Materials Project", "before_relaxation": {"space_group": "P-3m1", "cell": {"a": 4.34, "c": 7.133}, "sites": [["Eu", "1a", 0, 0, 0], ["Cd", "2d", "1/3", "2/3", 0.3616], ["P", "2d", "1/3", "2/3", 0.753]]}}, "notes_on_the_results": {"notes": ["Relaxed EuCd₂P₂: space group P-3m1, 5 atoms in the primitive cell, 22.76 Å³ per atom, 6.40 g/cm³", "Neighbours: Eu has 6 P at 3.03 Å and 6 Cd at 3.57 Å [EuP₆ octahedron]. Cd has 4 P (3 at 2.62 and 1 at 2.77 Å), 3 Cd at 3.16 Å and 3 Eu at 3.57 Å [CdP₄ tetrahedron]. P has 4 Cd (3 at 2.62 and 1 at 2.77 Å) and 3 Eu at 3.03 Å.", "Formation energy: −0.761 eV per atom, from distorted bcc Eu (space group Cmme, antiferromagnetic in r²SCAN+rVV10), hcp Cd (space group P6_3/mmc) and black P (space group Cmce; measured enthalpies usually start from red P or else from white P, which lies higher).", "Magnetism: undecided, since the lowest states are too close to rank with confidence. One has opposed spins and no net moment, and the results here are for another, which is ferromagnetic, with a net moment of 7.00 μB per formula unit (μ₀M = 0.717 T). The moments within atomic spheres, whose radii are about 0.4 of each atom's shortest bond and so grow with it, are Eu 6.82 μB.", "This is the lowest state found from six collinear starts. On the structure relaxed from parallel spins, rougher runs with fewer k-points give the states these energies in meV per Eu, by the share of Eu–Eu pairs that are opposed: parallel, 0; none at 4.31 Å, all at 7.06 Å and none at 7.47 Å, +2.5; 2/3 at 4.31 Å, all at 7.06 Å and 2/3 at 7.47 Å, +12.3; 2/3 at 4.31 Å, none at 7.06 Å and 2/3 at 7.47 Å, +12.4. With the full k-points, and relaxed only where that promised a gain, the best other state lies 2.2 meV per Eu higher. The list leaves out further states, from +12.8 up.", "Band gap (r²SCAN+rVV10): none, or under 0.05 eV, as the valence and conduction bands touch or nearly do. They are at most 0.02 eV apart, and the search goes no further. The density of states at the Fermi level, averaged over about 0.1 eV, is 0.03 per eV per atom. Its spin polarisation is 100%, in favour of the majority spin. It is a half-metal: the minority spin has a gap of 1.44 eV, with the Fermi level 1.25 eV above the gap's lower edge. But r²SCAN puts europium's filled 4f states too high, which often closes a gap, and makes what is said of the two spins unreliable. The electrons here nearly fill whole bands, so the real crystal may well be a semiconductor."], "on_the_method": {"caveats": ["The density of states at the Fermi level, averaged over about 0.1 eV, is 0.03 per eV per atom. Its spin polarisation is 100%, in favour of the majority spin. It is a half-metal: the minority spin has a gap of 1.44 eV, with the Fermi level 1.25 eV above the gap's lower edge. But r²SCAN puts europium's filled 4f states too high, which often closes a gap, and makes what is said of the two spins unreliable."]}}, "run_times": {"this_calculation": ["r²SCAN+rVV10 single point, 4 runs (5 atoms, spin-polarised): from 6 s (108 k-points) to 11 s (8×8×8 k-mesh, light settings) on 4 vCPUs (AMD EPYC), summing to 35 s.", "r²SCAN+rVV10 single point, 8 runs (spin-polarised): from 4 s (10 atoms, 192 k-points, light settings) to 12 s (20 atoms, 80 k-points, light settings) on 16 vCPUs (AMD EPYC), summing to 68 s.", "r²SCAN+rVV10 relaxation (5 atoms, 450 k-points, spin-polarised, 6 steps): 7 s on 16 vCPUs (AMD EPYC).", "r²SCAN+rVV10 single point with band energies, 4 runs (5 atoms, 1,176 k-points, spin-polarised): from 10 s (bands at 21 k-points) to 24 s (bands at 824 k-points) on 16 vCPUs, summing to 67 s.", "Together these used 40 vCPU-minutes."]}}